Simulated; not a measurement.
{"formula": "Cu11V6O26", "space_group": "P-1", "property": "lattice thermal conductivity", "of": {"temperature_K": 300}, "method": {"name": "the phonons' Boltzmann equation with three-phonon, four-phonon and isotope scattering but none by spins, and wave-like tunnelling between branches, on forces from r²SCAN", "program": "The DFT code, phono3py 4.13 and FourPhonon 1.3, with our own scripts for the force constants", "known_error": "In our test of r²SCAN near 300 K on 44 crystals that are bonded in three dimensions, it lay typically 13% above single crystals' measured values and 50% above polycrystals', and one in ten was off by a factor of 2. None of those was a metal or a magnet, or held hydrogen."}, "notes": ["The conductivity is a mean over directions, for the perfect lattice as it is at 0 K, whether or not that survives to this temperature.", "The force constants were fitted to the forces in 70 randomly displaced supercells, with Born charges found by perturbation theory with PBEsol+U, on the crystal as relaxed in that, with a U of 7 eV on Cu and 2.4 eV on V.", "The forces are those of the antiferromagnetic state that was calculated, at 0 K. Heat that the spins carry is left out, and so is their scattering of phonons. That scattering would lower the lattice's part, above all where the spins are disordered. In our test at 300 K, MnF₂, MnO and MnTe, and NiO and Fe₂O₃ with a U, came out at 0.7 to 1.4 times their measured conductivities, but Cr₂O₃ at 3.4 times.", "The strongest bonds set the cubic forces' share, which says little of a loosely held atom.", "The carriers' medians are weighted by the heat that each mode carries, and that of the free path needn't be the product of the other two. These medians follow whichever modes still carry the heat, so more scattering can raise them.", "Branches are counted from the lowest at each wavevector.", "The phonons' mesh has 125 wavevectors, and a listed mode's share of the heat is that of all its equivalent wavevectors together. The modes nearest Γ also stand for the longer waves that the mesh misses, so their shares, and those of the lowest frequencies, depend on the mesh.", "Tunnelling between branches is in the conductivity, and is left out of the shares of the heat and of the medians.", "An element's sites are numbered in the order in which the structure lists them.", "The heat capacity and the diffusivity too are the vibrations' alone.", "Wavevectors q are in the reciprocal axes of the conventional cell.", "The remaining notes are on the crystal's structure and ground state.", "r²SCAN can choose the wrong magnetic order, or give one to a crystal that really has none."], "caution": "The crystal's structure or ground state is in some doubt; see the notes after the results.", "values": {"conductivity_W_per_m_K": 2.0, "conductivity_by_axis_W_per_m_K": {"a": 2.0, "b": 1.6, "c": 2.5}, "principal_conductivities_W_per_m_K": [1.5, 2.0, 2.6], "isotopically_pure_conductivity_W_per_m_K": 2.0, "conductivity_in_100_nm_grains_W_per_m_K": 1.6, "conductivity_by_axis_within_one_100_nm_grain_W_per_m_K": {"a": 1.6, "b": 1.3, "c": 2.2}, "frequency_below_which_heat_is_carried_in_100_nm_grains_cm-1": {"50%": 55, "90%": 209}, "percent_of_heat_by_the_lowest_three_branches_in_100_nm_grains": 55, "lattice_thermal_diffusivity_mm2_per_s": 0.74, "isochoric_heat_capacity_MJ_per_m3_K": 2.76, "heat_carriers": {"median_free_path_nm": 21, "median_speed_km_per_s": 2.7, "median_lifetime_ps": 7.5, "percent_of_heat_capacity_that_carries_half_the_heat": 0.31}, "frequency_below_which_heat_is_carried_cm-1": {"50%": 44, "90%": 177}, "percent_of_heat_by_frequency_cm-1": {"0 to 50": 56, "50 to 100": 22, "100 to 150": 8, "150 to 200": 5, "200 to 250": 3, "250 to 300": 1, "over 300": 4}, "percent_of_heat_by_branch": {"1": 20, "2": 34, "3": 12, "4": 2, "5": 3, "6": 3, "7 to 129": 25}, "modes_that_carry_the_most_heat": [{"branch": 2, "at": "q = (1/5, 0, 0)", "equivalent_wavevectors": 2, "frequency_cm-1": 27, "speed_km_per_s": 3.2, "lifetime_ps": 46, "percent_of_heat": 8.3}, {"branch": 2, "at": "q = (0, 1/5, 0)", "equivalent_wavevectors": 2, "frequency_cm-1": 27, "speed_km_per_s": 3.1, "lifetime_ps": 44, "percent_of_heat": 7.5}, {"branch": 3, "at": "q = (1/5, 0, 0)", "equivalent_wavevectors": 2, "frequency_cm-1": 44, "speed_km_per_s": 4.9, "lifetime_ps": 11, "percent_of_heat": 4.7}, {"branch": 1, "at": "q = (1/5, 0, −1/5)", "equivalent_wavevectors": 2, "frequency_cm-1": 29, "speed_km_per_s": 2.8, "lifetime_ps": 29, "percent_of_heat": 4.0}, {"branch": 1, "at": "q = (0, 0, 1/5)", "equivalent_wavevectors": 2, "frequency_cm-1": 25, "speed_km_per_s": 2.8, "lifetime_ps": 29, "percent_of_heat": 3.9}, {"branch": 2, "at": "q = (1/5, 0, −1/5)", "equivalent_wavevectors": 2, "frequency_cm-1": 32, "speed_km_per_s": 3.0, "lifetime_ps": 17, "percent_of_heat": 2.8}, {"branch": 2, "at": "q = (0, 0, 1/5)", "equivalent_wavevectors": 2, "frequency_cm-1": 28, "speed_km_per_s": 3.1, "lifetime_ps": 14, "percent_of_heat": 2.4}, {"branch": 2, "at": "q = (1/5, 1/5, −1/5)", "equivalent_wavevectors": 2, "frequency_cm-1": 40, "speed_km_per_s": 3.1, "lifetime_ps": 14, "percent_of_heat": 2.2}], "heat_capacity_weighted_anharmonic_linewidth_percent_of_frequency": 3.5, "cubic_forces_at_classical_thermal_displacements_percent_of_harmonic": 17, "four_phonon_percent_of_heat_carrying_phonons_scattering": 13, "tunnelling_percent_of_conductivity": 31}, "structure": {"cell": {"a": 8.046, "b": 8.13, "c": 8.207, "alpha": 106.15, "beta": 107.29, "gamma": 90.99}, "sites": [["Cu", "1a", 0, 0, 0], ["Cu", "2i", 0.1327, 0.7889, 0.257], ["Cu", "2i", 0.1365, 0.3759, 0.1444], ["Cu", "2i", 0.2792, 0.5796, 0.5095], ["Cu", "2i", 0.2796, 0.1625, 0.8571], ["Cu", "2i", 0.4962, 0.295, 0.6623], ["V", "2i", 0.0776, 0.191, 0.4386], ["V", "2i", 0.267, 0.5884, 0.9361], ["V", "2i", 0.4327, 0.0946, 0.2455], ["O", "2i", 0.0251, 1.0041, 0.2495], ["O", "2i", 0.0901, 0.7869, 0.4778], ["O", "2i", 0.1109, 0.3687, 0.3704], ["O", "2i", 0.114, 0.7273, 0.9934], ["O", "2i", 0.1808, 0.38, 0.9272], ["O", "2i", 0.2405, 0.1223, 0.073], ["O", "2i", 0.2604, 0.1853, 0.6113], ["O", "2i", 0.2686, 0.5963, 0.2789], ["O", "2i", 0.2838, 0.5728, 0.7359], ["O", "2i", 0.3755, 0.946, 0.3248], ["O", "2i", 0.3925, 0.9595, 0.8196], ["O", "2i", 0.4681, 0.6657, 0.0885], ["O", "2i", 0.49, 0.29, 0.4232]], "relaxed_in": "r²SCAN", "starting_structure": "a measured one from the Crystallography Open Database"}, "ground_state": {"method": "r²SCAN", "program": "dft", "energy_above_hull_meV_per_atom": 10, "magnetic_order": "antiferromagnetic"}, "notes_on_the_results": {"notes": ["The direction of the lowest principal value lies 27° from b.", "The conductivity would be 13% higher without four-phonon scattering, and unchanged in the relaxation-time approximation.", "Our own correction for the longest sound waves, which phono3py's mesh samples poorly, gives 15% of the conductivity.", "The grains' walls are taken to scatter every phonon. The conductivity in grains includes 0.63 W/(m K) of tunnelling, which was calculated again with the walls' scattering added to the modes' widths. The values by axis within one grain include tunnelling.", "Tunnelling isn't calculated again for the mean values without four-phonon scattering and with one isotope of each element, but is held at 0.63 W/(m K).", "By the fitted force constants, the lowest optical mode at Γ is 54 cm⁻¹, with 88% of its kinetic energy on Cu (73% on Cu3); and the lowest mode of the waves that double the cell, at q = (0, 1/2, 0), is 42 cm⁻¹, with 68% of its kinetic energy on Cu (32% on Cu3 and 10% on Cu2), 19% on O and 13% on V. A mode can be low because its atoms are heavy, so these shares needn't show which atom is held most loosely.", "A separate calculation of its harmonic spectrum, by frozen waves, found no imaginary mode at its own wavevectors.", "The remaining notes are on the crystal's structure and ground state.", "In rougher runs, whose k-points may differ, another magnetic order lies only 1.9 meV per Cu above the one that is given, and has a gap in r²SCAN that is about 0.3 eV narrower.", "Without a U, the gap in r²SCAN of a compound with moments on an open d shell can be several times too narrow."]}, "run_times": {"this_property": ["Drawing of randomly displaced supercells: 21 s on 4 vCPUs (AMD EPYC).", "r²SCAN single point, 72 runs (spin-polarised): from 90 s (258 atoms, 2 k-points) to 25 min (430 atoms, 4 k-points) on 16 vCPUs, summing to 9.0 h.", "r²SCAN single point, 2 runs (430 atoms, 2×2×2 k-mesh, spin-polarised): 13 to 14 min each on 32 vCPUs (Intel Xeon).", "PBEsol+U single point, 3 runs (86 atoms, spin-polarised): from 20 s (12 k-points) to 3.5 min (48 k-points) on 16 vCPUs (Intel Xeon), summing to 4.4 min.", "PBEsol+U search for the lowest filling of the orbitals (86 atoms, 4 k-points, spin-polarised, light settings): 1.9 min on 16 vCPUs (Intel Xeon).", "PBEsol+U relaxation (86 atoms, 12 k-points, spin-polarised, 8 steps): 52 s on 16 vCPUs (Intel Xeon).", "PBEsol+U single point with band energies, 2 runs (86 atoms, 48 k-points, spin-polarised): 3.5 min (bands at 76 k-points) and 3.8 min (bands at 61 k-points) on 16 vCPUs (Intel Xeon).", "PBEsol+U DFPT permittivity and Born charges with their ground state (86 atoms, 18 k-points, further k-points of its own for the field's response, spin-polarised): 7.1 min on 16 vCPUs (Intel Xeon).", "phono3py and FourPhonon, phonon Boltzmann transport with three-phonon scattering and randomly sampled four-phonon processes, after a fit of force constants to given forces (43 atoms, 125 three-phonon q-points): 73 min on 16 vCPUs (Intel Xeon).", "Together these used 183 vCPU-hours."]}}